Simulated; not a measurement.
{"formula": "RaPbI4", "space_group": "C2/m", "property": "refractive index and optical absorption", "method": {"name": "r²SCAN+rVV10 by independent particles, moved to HSE06's gap, without excitons, local fields, phonons or spin–orbit coupling", "program": "dft", "known_error": "In our tests on 54 crystals with direct gaps over 1.2 eV, it missed the refractive index measured below the gap by 3% on average, while Abbe numbers were about a quarter too high, and absorption near the edge was often only half the measured."}, "notes": ["Local fields would lower the index and the absorption most for light polarised perpendicular to its layers. In our tests on four layered semiconductors, that index less the one within the layers was 0.2 to 0.6 too high, so a large birefringence may be half the real one, and a small one many times too small or of the wrong sign. If p, d or f levels of Pb and I form a band edge, spin–orbit coupling mixes them, which can brighten a weak or forbidden transition, though not one that parity forbids, and can shrink the spread between polarisations.", "The onsets share the error of HSE06's gap. In our tests on ten halides of Tl or Pb, HSE06 without spin–orbit coupling missed the measured gap by 0.3 eV on average, either way.", "In our tests on five halides of Tl or Pb, HSE06's gap with the coupling was 0.4 to 1.0 eV narrower than the measured one.", "Coordinates of k are in the reciprocal axes of the conventional cell.", "The remaining notes are on the crystal's structure and ground state.", "Nearly all the compounds of Ra from which the hull is built are copies of like elements' compounds, so a missing competing phase is likelier than usual.", "Without spin–orbit coupling, the gap in r²SCAN+rVV10 of a halide of Tl or Pb is typically about 10% too narrow.", "With spin–orbit coupling a gap in r²SCAN+rVV10 is usually too narrow, so it needn't be nearer the real one than the gap without."], "caution": "Some of these results are doubtful; see the notes after them.", "structure": {"cell": {"a": 16.335, "b": 4.893, "c": 8.626, "beta": 122.56}, "sites": [["Ra", "2a", 0, 0, 0], ["Pb", "2d", 0, 0.5, 0.5], ["I", "4i", 0.1311, 0, 0.4881], ["I", "4i", 0.3661, 0, 0.0579]], "relaxed_in": "r²SCAN+rVV10", "starting_structure": "a guess, made by putting other elements into another crystal's structure, with its cell estimated from like compounds, by learned potentials and a fit to DFT's volumes"}, "values": {"refractive_index_at_long_wavelengths": 2.12, "electronic_permittivity": 4.49, "refractive_index_at_589_nm": 2.23, "refractive_index_at_589_nm_by_polarisation": {"at 22° from a": 2.18, "at 10° from c": 2.24, "along b": 2.28}, "birefringence_at_long_wavelengths": 0.076, "birefringence_at_589_nm": 0.095, "abbe_number": 13, "onset_of_direct_absorption_at_1_per_μm_eV": 3.53, "onset_above_band_gap_eV": 0.22, "onset_of_direct_absorption_at_10_per_μm_eV": 4.04, "direct_absorption_at_589_nm_per_μm": 0, "efficiency_of_an_ideal_solar_cell_0.5_μm_thick_by_direct_absorption_percent": 1.0}, "ground_state": {"method": "r²SCAN+rVV10", "program": "dft", "energy_above_hull_meV_per_atom": 84, "magnetic_order": "none"}, "notes_on_the_results": {"notes": ["Every transition is moved up by 0.42 eV, which makes the least direct gap 3.52 eV, as in HSE06. The band gap in HSE06 is 3.31 eV, and without phonons nothing is absorbed between the two.", "The transition across r²SCAN+rVV10's least direct gap, at a point near k = (1.02, 0, −0.17), is weak: its Kane energy 2|p|²/m is 0.79 eV, as a mean over polarisations. The first transition at that point whose mean Kane energy is 1 eV or more lies 0.51 eV higher.", "Some polarisation reaches 1 per μm at 3.52 eV, and at 3.85 eV all of them do, a spread of 0.34 eV. The first polarisation lies at 3° from a and the last nearly perpendicular to the ab plane, 77° apart.", "Up to 11 eV, the mean ε₂, smoothed by 0.1 eV, has peaks of 10 at 4.8 eV and 5.1 at 7.9 eV.", "Spin–orbit coupling, which is left out, narrows the least direct gap by 0.61 eV, and may move the onsets by as much. A solar cell's efficiency could be far from this one."]}, "run_times": {"this_property": ["HSE06 single point with band energies (6 atoms, 45 k-points, bands at 8 k-points): 31 s on 16 vCPUs (Intel Xeon).", "r²SCAN+rVV10 single point with independent-particle optics, 2 runs (6 atoms, 60 k-points): 57 s (1 k-point for the optics, 24 empty bands) and 8.2 min (53 empty bands, k·p interpolation between the k-points) on 4 vCPUs (Intel Xeon).", "Together these used 45 vCPU-minutes."]}}